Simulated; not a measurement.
{"formula": "Rb2Rh(CO3)2", "space_group": "C2/m", "property": "effective masses", "method": {"name": "r²SCAN without spin–orbit coupling or phonons, as the bare bands' conductivity masses, averaged over each edge's carriers at 300 K", "program": "The DFT code and BoltzTraP2 26.3.1"}, "notes": ["A carrier's mass is the harmonic mean over directions.", "The distance to the next band is the least at one k-point, among the states within 0.1 eV of the edge.", "The masses are averaged over magnetic domains.", "The moments are held in their order, which a real crystal may have lost at 300 K. Another order, even of nearly the same energy, can halve or double a heavy mass.", "Values are capped at 50 mₑ. A heavier mass is only rough, and the interpolation's noise can make it far too light.", "The remaining notes are on the crystal's structure and ground state.", "r²SCAN can choose the wrong magnetic order, or give one to a crystal that really has none."], "caution": "Some of these results are doubtful; see the notes after them.", "values": {"electron_mass_mₑ": "over 50", "electron_masses_by_direction_mₑ": {"along b": "over 50", "along [10−1]": "over 50", "at 21° from the normal to the ab plane": "over 50"}, "electron_density_of_states_mass_mₑ": 24, "effective_density_of_conduction_states_at_300_K_per_cm3": 3e+21, "distance_to_the_next_conduction_band_of_its_spin_eV": 0.89, "hole_mass_mₑ": 7.8, "hole_masses_by_direction_mₑ": {"along b": 2.7, "along c": "over 50", "normal to the bc plane": "over 50"}, "hole_density_of_states_mass_mₑ": 13, "effective_density_of_valence_states_at_300_K_per_cm3": 1.1e+21, "distance_to_the_next_valence_band_of_its_spin_eV": 0.05}, "structure": {"cell": {"a": 11.787, "b": 5.036, "c": 6.478, "beta": 116.07}, "sites": [["Rb", "4i", 0.19, 0, 0.6972], ["Rh", "2a", 0, 0, 0], ["C", "4i", 0.5042, 0, 0.7818], ["O", "4i", 0.3801, 0, 0.1606], ["O", "8j", 0.0617, 0.2803, 0.2532]], "relaxed_in": "r²SCAN", "starting_structure": "a calculated one from the Alexandria database"}, "ground_state": {"method": "r²SCAN", "program": "dft", "energy_above_hull_meV_per_atom": 68, "magnetic_order": "antiferromagnetic"}, "notes_on_the_results": {"notes": ["Electrons: 87 mₑ along b, 120 along [10−1] and 280 at 21° from the normal to the ab plane, with a harmonic mean of 130. Their density-of-states mass, with all bands and valleys, is 24.3 mₑ. At the edge's own wavevector, the next band of its spin lies 1.53 eV higher. Among the states within 0.1 eV of the edge, that vertical distance falls to about 0.89 eV.", "Holes: 2.73 mₑ along b, 65 along c and 1300 normal to the bc plane, with a harmonic mean of 7.83. Their density-of-states mass, with all bands and valleys, is 12.7 mₑ. At the edge's own wavevector, the next band of its spin lies 0.16 eV lower. Among the states within 0.1 eV of the edge, that vertical distance falls to about 0.05 eV.", "The gap of these bands, 0.76 eV, is well under HSE06's, 2.48, so their edges may be other states than the real ones, or have other shapes.", "The magnetic cell is twice as large as the crystal's primitive cell. That folds the bands, so the next band can be the same one, brought from another wavevector.", "The remaining notes are on the crystal's structure and ground state.", "Without a U, the gap in r²SCAN of a compound with moments on an open d shell can be several times too narrow.", "The ground state leaves out spin–orbit coupling, which is strong on Rh, and can change or remove the moments, and with them the order and any gap."], "on_the_method": {"known_error": "We have no test on magnets or on bands as narrow as its electrons' and holes', whose masses depend strongly on the functional, and whose real carriers often hop as small polarons."}}, "run_times": {"this_property": ["r²SCAN single point with band energies, 4 runs (22 atoms, 120 k-points, spin-polarised): from 29 s (bands at 85 k-points) to 1.9 min (bands at 320 k-points) on 16 vCPUs (Intel Xeon), summing to 4.7 min.", "BoltzTraP2, band interpolation and Boltzmann transport (22 atoms, 8 bands, 357 irreducible k-points): 3 s on 4 vCPUs (AMD EPYC).", "Together these used 76 vCPU-minutes."]}}